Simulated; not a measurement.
{"formula": "HgZnS2", "space_group": "R3m", "property": "band gap under pressure", "method": {"name": "r²SCAN, from cells of slightly less and more volume with the shape and atoms relaxed, at 0 K", "program": "dft", "known_error": "In our tests of r²SCAN on nine mostly stiff crystals without moments, the gap's dE/d ln V was on average 1.0 eV from the measured one and its dE/dP 7 meV per GPa, though a soft crystal's error per GPa can be many times that."}, "notes": ["The slopes leave out spin–orbit coupling, which can change them."], "caution": "The crystal's structure or ground state is in some doubt; see the notes after the results.", "values": {"gap_slope_with_pressure_meV_per_GPa": 31.0, "gap_slope_with_log_volume_eV": -2.03, "least_direct_gap_slope_with_log_volume_eV": -2.03, "hydrostatic_bulk_modulus_GPa": 65.6}, "structure": {"cell": {"a": 3.974, "c": 19.831}, "sites": [["Hg", "3a", 0, 0, 0], ["Zn", "3a", 0, 0, 0.4956], ["S", "3a", 0, 0, 0.1272], ["S", "3a", 0, 0, 0.6123]], "relaxed_in": "r²SCAN", "starting_structure": "a calculated one from the Materials Project"}, "ground_state": {"method": "r²SCAN", "program": "dft", "energy_above_hull_meV_per_atom": 53, "band_gap_eV": 0.79, "band_gap_with_spin_orbit_eV": 0.77, "magnetic_order": "none"}, "notes_on_the_results": {"notes": ["With 2% less and more volume (steps of 0.02 in ln V), and the shape and atoms relaxed, the pressure changes by +1.37 and −1.25 GPa, which is a bulk modulus of 65.6 GPa. Each 1% of volume changes a by 0.39% and c by 0.23%.", "The r²SCAN gap changes by +41 meV when squeezed and by −41 meV when stretched, so dE/d ln V is −2.03 eV and dE/dP is 31.0 meV per GPa.", "The gap stays direct, so the least direct gap has nearly the same slope.", "The remaining notes are on the crystal's structure and ground state.", "Another structure of this formula, one built by analogy in space group P-4m2, lies 20 meV per atom below the crystal.", "Without spin–orbit coupling, a narrow gap in r²SCAN of a compound of Sb, Te, Hg or Tl can be too wide as well as too narrow."]}, "run_times": {"this_property": ["r²SCAN relaxation in a fixed cell, 5 runs (4 atoms, 500 k-points): from 7 s (1 step) to 16 s (4 steps) on 4 vCPUs, summing to 57 s.", "r²SCAN single point with band energies, 3 runs (4 atoms, 256 k-points): from 5 s (bands at 46 k-points) to 6 s (bands at 39 k-points) on 4 vCPUs, summing to 16 s.", "Together these used 4.9 vCPU-minutes."]}}